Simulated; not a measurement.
{"formula": "LaMg3P3", "space_group": "R-3", "property": "effective masses", "method": {"name": "r²SCAN without spin–orbit coupling or phonons, as the bare bands' conductivity masses, averaged over each edge's carriers at 300 K", "program": "The DFT code and BoltzTraP2 26.3.1", "known_error": "In our tests against HSE06 with spin–orbit coupling, r²SCAN's mean masses were 8% off for the electrons of 12 semiconductors and 13% off for the holes of nine, which were mostly too light."}, "notes": ["A carrier's mass is the harmonic mean over directions.", "The distance to the next band is the least at one k-point, among the states within 0.1 eV of the edge.", "Coordinates of k are in the reciprocal axes of the conventional cell.", "The remaining notes are on the crystal's structure and ground state.", "The gap in r²SCAN is typically 20 to 30% too narrow, by our tests."], "caution": "The crystal's structure or ground state is in some doubt; see the notes after the results.", "values": {"electron_mass_mₑ": 0.61, "electron_masses_by_direction_mₑ": {"in the ab plane": 0.43, "along c": 4.2}, "electron_density_of_states_mass_mₑ": 2.9, "effective_density_of_conduction_states_at_300_K_per_cm3": 1.2e+20, "conduction_bottom_at": "near k = (0, 0.5, 0.5)", "distance_to_the_next_conduction_band_eV": 0.35, "hole_mass_mₑ": 0.56, "hole_masses_by_direction_mₑ": {"in the ab plane": 1.2, "along c": 0.27}, "hole_density_of_states_mass_mₑ": 0.67, "effective_density_of_valence_states_at_300_K_per_cm3": 1.4e+19, "valence_top_at": "Γ", "distance_to_the_next_valence_band_eV": 0.13}, "structure": {"cell": {"a": 7.425, "c": 21.057}, "sites": [["La", "6c", 0, 0, 0.167], ["Mg", "18f", 0.008, 0.3148, 0.621], ["P", "18f", 0.0047, 0.3548, 0.413]], "relaxed_in": "r²SCAN", "starting_structure": "a calculated one from the Alexandria database"}, "ground_state": {"method": "r²SCAN", "program": "dft", "energy_above_hull_meV_per_atom": 38, "magnetic_order": "none"}, "notes_on_the_results": {"notes": ["The remaining notes are on the crystal's structure and ground state.", "Another structure of this formula, one built by analogy with a form of LaZn₃P₃, in space group P6_3/mmc, lies 19 meV per atom below the crystal."]}, "run_times": {"this_property": ["r²SCAN single point with band energies, 2 runs (14 atoms, 3×3×3 k-mesh): 7 s (bands at 1 k-point) and 19 s (bands at 35 k-points) on 4 vCPUs (AMD EPYC).", "r²SCAN single point with band energies, 5 runs (14 atoms, 3×3×3 k-mesh): from 13 s (bands at 260 k-points) to 17 s (bands at 263 k-points) on 16 vCPUs (AMD EPYC), summing to 75 s.", "BoltzTraP2, band interpolation and Boltzmann transport (14 atoms, 6 bands, 781 irreducible k-points): 36 s on 4 vCPUs (AMD EPYC).", "Together these used 24 vCPU-minutes."]}}